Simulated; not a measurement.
{"formula": "BaSr3O4", "space_group": "Pm-3m", "property": "effective masses", "method": {"name": "r²SCAN without spin–orbit coupling or phonons, as the bare bands' conductivity masses, averaged over each edge's carriers at 300 K", "program": "The DFT code and BoltzTraP2 26.3.1", "known_error": "In our tests against HSE06 with spin–orbit coupling, r²SCAN's mean masses were 8% off for the electrons of 12 semiconductors and 13% off for the holes of nine, which were mostly too light."}, "notes": ["The distance to the next band is the least at one k-point, among the states within 0.1 eV of the edge.", "Spin–orbit coupling splits a degenerate valence top, and in our tests on nine cubic crystals made the holes' density-of-states mass 1.8 times lighter.", "The remaining notes are on the crystal's structure and ground state.", "The gap in r²SCAN is typically 20 to 30% too narrow, by our tests."], "caution": "The crystal's structure or ground state is in some doubt; see the notes after the results.", "structure": {"cell": {"a": 5.272}, "sites": [["Ba", "1a", 0, 0, 0], ["Sr", "3c", 0, 0.5, 0.5], ["O", "1b", 0.5, 0.5, 0.5], ["O", "3d", 0.5, 0, 0]], "relaxed_in": "r²SCAN", "starting_structure": "a calculated one from the Materials Project"}, "values": {"electron_mass_mₑ": 0.52, "electron_density_of_states_mass_mₑ": 1.2, "effective_density_of_conduction_states_at_300_K_per_cm3": 3.3e+19, "conduction_bottom_at": "Γ", "distance_to_the_next_conduction_band_eV": 0.0, "hole_mass_mₑ": 0.94, "hole_density_of_states_mass_mₑ": 5.8, "effective_density_of_valence_states_at_300_K_per_cm3": 3.5e+20, "valence_top_at": "Γ", "distance_to_the_next_valence_band_eV": 0.0}, "ground_state": {"method": "r²SCAN", "program": "dft", "energy_above_hull_meV_per_atom": 43, "magnetic_order": "none"}, "notes_on_the_results": {"notes": ["Three bands meet at the conduction bottom.", "Three bands meet at the valence top.", "The remaining notes are on the crystal's structure and ground state.", "Another structure of this formula, one from Alexandria in space group Cmmm, lies 17 meV per atom below the crystal."]}, "run_times": {"this_property": ["r²SCAN single point with band energies, 3 runs (8 atoms, 54 k-points): from 4 s (bands at 1 k-point) to 16 s (bands at 116 k-points) on 4 vCPUs (AMD EPYC), summing to 28 s.", "r²SCAN single point with band energies, 4 runs (8 atoms, 54 k-points): from 5 s (bands at 245 k-points) to 8 s (bands at 320 k-points) on 16 vCPUs (AMD EPYC), summing to 27 s.", "BoltzTraP2, band interpolation and Boltzmann transport (8 atoms, 6 bands, 618 irreducible k-points): 19 s on 4 vCPUs (Intel Xeon).", "Together these used 10 vCPU-minutes."]}}